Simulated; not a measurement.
{"material": "NbPt₂ on ZnO(0001)", "family": "contacts to zinc oxide and gallium oxide", "design": {"semiconductor": "ZnO", "face": "(0001)", "contact": "NbPt2"}, "name": "NbPt₂ on ZnO(0001)", "semiconductor": "ZnO", "semiconductor_face": "(0001)", "contact": "NbPt2", "contact_structure": "relaxed from COD 1523673", "contact_space_group": "Immm", "spin": "none, so any magnetic order is left out", "terminating_element": null, "segregated_element": null, "method": "Periodic cells of alternating semiconductor and contact, each with two interfaces and its own orientation of the contact, which takes the strain. The learned potential PET-MAD chose each cell's endings and arrangement. Our DFT code then relaxed all but the semiconductor's middle in r²SCAN (PAW, 480 eV). A barrier joins r²SCAN's Fermi level to the bulk's HSE06 band edges through the electrostatic potential in that middle, with spin–orbit coupling in the valence edge. It is the named face's, and the interface energy is the mean of that face's and the opposite one's. The interface energy is against the bulk semiconductor and the strained contact, whose strain energy is the learned potential's, at the chemical potentials given, which are in the middle of any range that is left free, and against the pure element for any added atoms. That with no reservoir has each cell at the potentials that favour it least, of those that the two crystals allow. A relaxation has settled once its forces are under 0.12 eV/Å and the next step promises under 0.03 eV, or once they are under 0.35 eV/Å and two steps have gained under 0.03 eV.", "check_against_measurements": {"summary": "This method failed its comparison with measurements on such contacts. Against published electron barriers of 28 contacts on ZnO and β-Ga₂O₃, it was 0.57 eV off (root mean square), and 0.28 eV too low on average. The difference between two contacts was 0.75 eV off, which is worse than the 0.25 eV of predicting none, as it makes barriers vary with the metal far more than measured ones do. Compounds and interface energies are unchecked. That comparison came before the search was made to favour stoichiometric faces, and a rerun of most of its cases was still worse than predicting none. The calculated gaps of ZnO and β-Ga₂O₃ are only 2.50 and 4.19 eV, against a measured 3.35 (as quoted in Allen's thesis, University of Canterbury, 2008) and 4.88 (as quoted by Mock et al., Physical Review B 96, 245205, 2017), so hole barriers are probably too low. So these values are this method's, and aren't known to be a real contact's.", "properties": {}}, "notes": ["on this polar face the barrier is rough, as the potential's slope in the semiconductor's middle is followed in a straight line to the face", "every interface is clean and at 0 K; the search lets the outer 3 to 4 Å of each crystal mix, which for a reactive metal can take up most or all of the contact, as that may be only 11 Å thick", "the search is short and can miss the lowest arrangement, and the barriers have no image lowering or band bending", "the k-mesh is shifted to leave out the zone's centre, so states at a band's very edge aren't sampled; a negative barrier means that the Fermi level lies in the band, and its size is rough", "VASP supplied the band edges' small steps from the k-mesh to the true extrema, and the spin–orbit shift", "in choosing the cells, any more or less O than a stoichiometric face has was priced at whichever end of the semiconductor's range of chemical potentials favours it least", "the search could add or remove outer atoms, so the element that meets the contact needn't be the one that usually ends this face"], "caution": "Some of these results are doubtful; see the notes after them.", "electron_barrier_eV": -0.8, "hole_barrier_eV": 3.3, "hse06_band_gap_eV": 2.5, "interface_energy_J_per_m2": 0.26, "interface_energy_with_no_reservoir_J_per_m2": 2.07, "values_are": "means over the cells", "cells_without_a_result": 0, "barrier_standard_error_eV": 0.22, "barrier_standard_error_is": "from these cells' scatter", "chemical_potentials_against_the_elements_eV": {"Zn": -1.64, "O": -1.64, "Nb": -1.16, "Pt": -0.58}, "cells": [{"contact_face": "(110)", "contact_strains_percent": [1.8, 0.6], "area_angstrom2": 63.6, "formula": "Nb19O63Pt36Zn62", "electron_barrier_eV": -0.16, "hole_barrier_eV": 2.66, "interface_energy_J_per_m2": 1.17, "rough_electron_barrier_at_the_opposite_face_eV": 0.01, "k_mesh": [4, 4, 1], "largest_force_eV_per_angstrom": 0.088, "relaxation_settled": true, "thickest_mixed_layer_angstrom": 2.6, "contact_atoms": 55, "contact_atoms_over_3.6_angstrom_from_the_semiconductors": 33, "structure_from_the_learned_potential": {"lattice_angstrom": [[-1.619, 8.415, 0.0], [-6.478, -5.61, 0.0], [-0.454, -0.129, 37.728]], "species": ["Nb", "Nb", "Pt", "Pt", "Nb", "Pt", "Pt", "Pt", "Pt", "Pt", "Zn", "Pt", "Pt", "Pt", "Nb", "Pt", "Nb", "Nb", "O", "O", "O", "Nb", "Zn", "O", "O", "Zn", "Zn", "O", "O", "Zn", "Zn", "Zn", "O", "O", "O", "O", "O", "O", "O", "Zn", "Zn", "Zn", "Zn", "Zn", "Zn", "Zn", "O", "O", "O", "O", "O", "O", "O", "Zn", "Zn", "Zn", "Zn", "Zn", "Zn", "Zn", "O", "O", "O", "O", "O", "O", "O", "Zn", "Zn", "Zn", "Zn", "Zn", "Zn", "Zn", "O", "O", "O", "O", "O", "O", "O", "Zn", "Zn", "Zn", "Zn", "Zn", "Zn", "Zn", "O", "O", "O", "O", "O", "O", "O", "Zn", "Zn", "Zn", "Zn", "Zn", "Zn", "Zn", "O", "O", "O", "O", "O", "O", "O", "Zn", "Zn", "Zn", "Zn", "Zn", "Zn", "Zn", "Zn", "O", "O", "O", "O", "O", "O", "Zn", "Zn", "Zn", "Zn", "Zn", "O", "Zn", "O", "O", "O", "O", "O", "O", "Zn", "Nb", "Zn", "Zn", "Zn", "Zn", "O", "Zn", "Nb", "Pt", "Pt", "Pt", "Pt", "Pt", "Pt", "Pt", "Nb", "Nb", "Pt", "Pt", "Nb", "Pt", "Pt", "Nb", "Pt", "Pt", "Nb", "Nb", "Nb", "Pt", "Pt", "Pt", "Pt", "Pt", "Pt", "Nb", "Nb", "Nb", "Pt", "Pt", "Pt", "Pt", "Pt", "Pt"], "cartesian_positions_angstrom": [[-1.11, 2.301, -15.326], [-2.743, -2.358, -15.27], [-3.83, 3.157, -15.277], [-1.676, 5.068, -15.217], [-6.019, 1.379, -15.178], [-3.274, 0.477, -15.277], [-5.001, -4.213, -15.208], [-0.657, -0.566, -15.262], [-5.423, -1.438, -15.136], [-4.723, 4.503, -13.128], [-1.537, 0.629, -13.085], [-1.798, 3.238, -13.007], [-7.092, 2.575, -12.989], [-3.527, -1.05, -12.96], [-4.348, 1.784, -12.952], [-6.331, -0.158, -12.888], [-2.592, 6.155, -12.947], [-5.588, -2.881, -12.809], [-4.722, 2.636, -10.941], [-5.076, -2.849, -10.827], [-3.042, 5.804, -10.766], [-1.636, -0.727, -10.439], [-4.88, 4.625, -10.482], [-6.471, 0.014, -10.614], [-1.692, 2.906, -10.57], [-6.408, 1.902, -10.235], [-4.893, -0.964, -10.17], [-3.275, 0.146, -10.248], [-6.489, -5.445, -10.249], [-1.558, 4.718, -10.005], [-3.243, 2.085, -9.852], [-6.612, -3.532, -9.858], [-4.854, 4.661, -8.441], [-1.626, -0.98, -8.342], [-6.442, 1.883, -8.211], [-4.851, -0.983, -8.172], [-1.615, 4.705, -8.055], [-3.231, 1.912, -7.944], [-6.482, -3.72, -7.957], [-3.302, 5.584, -7.575], [-1.603, 8.364, -7.539], [-3.252, -0.022, -7.526], [-6.428, 0.028, -7.512], [-4.776, -2.832, -7.516], [-4.905, 2.874, -7.505], [-1.609, 2.865, -7.35], [-4.832, -2.814, -5.556], [-6.464, 0.011, -5.544], [-3.236, -0.014, -5.564], [-4.872, 2.829, -5.55], [-0.012, -0.022, -5.572], [-1.618, 2.819, -5.419], [-3.258, 5.619, -5.612], [-6.456, -3.759, -4.902], [-1.625, 4.718, -4.895], [-4.859, -0.946, -4.898], [-6.481, 1.876, -4.894], [-1.625, -0.941, -4.895], [-3.261, 1.858, -4.901], [-4.843, 4.683, -4.879], [-6.478, -3.74, -2.929], [-1.619, 4.675, -2.929], [-4.858, -0.935, -2.929], [-6.478, 1.87, -2.929], [-1.619, -0.935, -2.929], [-3.239, 1.87, -2.929], [-4.858, 4.675, -2.929], [-4.858, -2.805, -2.296], [-6.478, 0.0, -2.296], [-3.239, 0.0, -2.296], [-4.858, 2.805, -2.296], [0.0, 0.0, -2.296], [-1.619, 2.805, -2.296], [-3.239, 5.61, -2.296], [-4.858, -2.805, -0.316], [-6.478, 0.0, -0.316], [-3.239, 0.0, -0.316], [-4.858, 2.805, -0.316], [0.0, 0.0, -0.316], [-1.619, 2.805, -0.316], [-3.239, 5.61, -0.316], [-6.478, -3.74, 0.316], [-1.619, 4.675, 0.316], [-4.858, -0.935, 0.316], [-6.478, 1.87, 0.316], [-1.619, -0.935, 0.316], [-3.239, 1.87, 0.316], [-4.858, 4.675, 0.316], [-6.478, -3.74, 2.296], [-1.619, 4.675, 2.296], [-4.858, -0.935, 2.296], [-6.478, 1.87, 2.296], [-1.619, -0.935, 2.296], [-3.239, 1.87, 2.296], [-4.858, 4.675, 2.296], [-4.858, -2.805, 2.929], [-6.478, 0.0, 2.929], [-3.239, 0.0, 2.929], [-4.858, 2.805, 2.929], [0.0, 0.0, 2.929], [-1.619, 2.805, 2.929], [-3.239, 5.61, 2.929], [-4.862, -2.802, 4.953], [-6.478, 0.004, 4.92], [-3.241, -0.003, 4.93], [-4.862, 2.805, 4.931], [0.001, 0.001, 4.918], [-1.617, 2.802, 4.928], [-3.236, 5.614, 4.919], [-6.489, -3.756, 5.511], [-1.618, 4.678, 5.509], [-4.868, -0.918, 5.51], [-6.489, 1.867, 5.521], [-1.612, -0.935, 5.517], [-3.239, 1.868, 5.502], [-4.842, 4.675, 5.495], [-4.856, -2.805, 7.901], [-1.619, 4.666, 7.498], [-1.61, -0.921, 7.509], [-6.486, 1.869, 7.515], [-6.476, -3.746, 7.549], [-3.238, 1.866, 7.516], [-4.871, -0.926, 7.554], [-4.876, 2.8, 8.032], [-3.224, -0.015, 8.053], [-1.617, 2.819, 8.06], [-3.211, 5.627, 8.135], [-6.516, 0.013, 8.167], [-4.851, 4.681, 7.53], [-8.096, 2.786, 8.194], [-3.222, 5.652, 10.068], [-6.554, -0.012, 10.115], [-1.721, 2.699, 10.106], [-3.285, 0.108, 10.105], [-4.741, 2.775, 10.074], [-8.06, 2.821, 10.142], [-4.682, 4.688, 10.999], [-3.26, 1.855, 10.834], [-4.994, -0.853, 10.976], [-1.448, -0.984, 11.031], [-6.538, 1.786, 11.027], [-1.702, 4.782, 11.068], [-4.797, -2.808, 10.932], [-6.518, -3.815, 11.085], [-4.661, -2.784, 13.201], [-3.503, 4.655, 13.234], [-5.32, 0.044, 13.276], [-5.861, 2.843, 13.221], [-0.789, 3.725, 13.275], [-3.025, 1.84, 13.276], [-2.552, -1.038, 13.283], [-0.377, 0.877, 13.372], [-1.458, 6.525, 13.483], [-4.708, 1.586, 15.465], [-5.332, 4.371, 15.487], [-4.263, -1.307, 15.52], [-6.401, -3.162, 15.602], [-6.907, -0.289, 15.636], [-2.595, 3.406, 15.602], [-3.169, 6.213, 15.606], [-7.431, 2.437, 15.649], [-2.094, 0.6, 15.622], [-1.585, 2.149, 17.857], [-3.203, -2.516, 17.806], [-6.45, 1.212, 17.91], [-1.048, -0.684, 17.888], [-4.31, 3.06, 17.821], [-5.903, -1.625, 17.901], [-2.135, 4.981, 17.895], [-3.804, 0.309, 17.828], [-5.356, -4.356, 17.898], [-3.472, 1.786, 20.119], [-5.051, -2.867, 20.229], [-1.815, 6.454, 20.225], [-2.823, -1.012, 20.12], [-6.05, 2.732, 20.194], [-1.183, 3.644, 20.185], [-3.905, 4.636, 20.154], [-5.532, -0.041, 20.199], [-0.645, 0.881, 20.163]]}, "structure_relaxed_in_r2scan": {"lattice_angstrom": [[-1.619, 8.415, 0.0], [-6.478, -5.61, 0.0], [-0.309, -0.117, 37.688]], "species": ["Nb", "Nb", "Pt", "Pt", "Nb", "Pt", "Pt", "Pt", "Pt", "Pt", "Zn", "Pt", "Pt", "Pt", "Nb", "Pt", "Nb", "Nb", "O", "O", "O", "Nb", "Zn", "O", "O", "Zn", "Zn", "O", "O", "Zn", "Zn", "Zn", "O", "O", "O", "O", "O", "O", "O", "Zn", "Zn", "Zn", "Zn", "Zn", "Zn", "Zn", "O", "O", "O", "O", "O", "O", "O", "Zn", "Zn", "Zn", "Zn", "Zn", "Zn", "Zn", "O", "O", "O", "O", "O", "O", "O", "Zn", "Zn", "Zn", "Zn", "Zn", "Zn", "Zn", "O", "O", "O", "O", "O", "O", "O", "Zn", "Zn", "Zn", "Zn", "Zn", "Zn", "Zn", "O", "O", "O", "O", "O", "O", "O", "Zn", "Zn", "Zn", "Zn", "Zn", "Zn", "Zn", "O", "O", "O", "O", "O", "O", "O", "Zn", "Zn", "Zn", "Zn", "Zn", "Zn", "Zn", "Zn", "O", "O", "O", "O", "O", "O", "Zn", "Zn", "Zn", "Zn", "Zn", "O", "Zn", "O", "O", "O", "O", "O", "O", "Zn", "Nb", "Zn", "Zn", "Zn", "Zn", "O", "Zn", "Nb", "Pt", "Pt", "Pt", "Pt", "Pt", "Pt", "Pt", "Nb", "Nb", "Pt", "Pt", "Nb", "Pt", "Pt", "Nb", "Pt", "Pt", "Nb", "Nb", "Nb", "Pt", "Pt", "Pt", "Pt", "Pt", "Pt", "Nb", "Nb", "Nb", "Pt", "Pt", "Pt", "Pt", "Pt", "Pt"], "cartesian_positions_angstrom": [[-1.128, 2.353, -15.352], [-2.784, -2.352, -15.323], [-3.884, 3.163, -15.296], [-1.739, 5.129, -15.214], [-6.015, 1.385, -15.227], [-3.308, 0.512, -15.253], [-5.04, -4.17, -15.202], [-0.689, -0.554, -15.268], [-5.458, -1.443, -15.168], [-4.745, 4.52, -13.143], [-1.547, 0.686, -13.1], [-1.901, 3.316, -13.062], [-7.102, 2.573, -13.019], [-3.544, -1.083, -13.02], [-4.368, 1.83, -12.925], [-6.358, -0.145, -12.943], [-2.612, 6.213, -12.914], [-5.639, -2.874, -12.824], [-4.702, 2.625, -10.935], [-5.054, -2.826, -10.838], [-3.062, 5.773, -10.707], [-1.58, -0.724, -10.483], [-4.863, 4.632, -10.499], [-6.463, 0.007, -10.599], [-1.657, 2.902, -10.524], [-6.425, 1.904, -10.279], [-4.881, -0.95, -10.145], [-3.244, 0.119, -10.31], [-6.48, -5.418, -10.159], [-1.543, 4.713, -9.974], [-3.212, 2.061, -9.861], [-6.562, -3.501, -9.818], [-4.859, 4.648, -8.43], [-1.631, -1.002, -8.334], [-6.431, 1.87, -8.211], [-4.838, -0.987, -8.144], [-1.61, 4.702, -8.013], [-3.228, 1.896, -7.943], [-6.469, -3.715, -7.909], [-3.303, 5.581, -7.58], [-1.604, 8.351, -7.572], [-3.224, -0.036, -7.534], [-6.419, 0.029, -7.516], [-4.759, -2.836, -7.5], [-4.9, 2.86, -7.516], [-1.613, 2.857, -7.351], [-4.825, -2.817, -5.531], [-6.456, 0.008, -5.532], [-3.229, -0.017, -5.555], [-4.869, 2.824, -5.545], [-0.008, -0.03, -5.578], [-1.618, 2.814, -5.407], [-3.255, 5.614, -5.596], [-6.454, -3.767, -4.919], [-1.619, 4.715, -4.908], [-4.851, -0.945, -4.907], [-6.48, 1.876, -4.907], [-1.618, -0.944, -4.907], [-3.26, 1.854, -4.912], [-4.835, 4.676, -4.885], [-6.478, -3.74, -2.929], [-1.619, 4.675, -2.929], [-4.858, -0.935, -2.929], [-6.478, 1.87, -2.929], [-1.619, -0.935, -2.929], [-3.239, 1.87, -2.929], [-4.858, 4.675, -2.929], [-4.858, -2.805, -2.296], [-6.478, 0.0, -2.296], [-3.239, 0.0, -2.296], [-4.858, 2.805, -2.296], [0.0, 0.0, -2.296], [-1.619, 2.805, -2.296], [-3.239, 5.61, -2.296], [-4.858, -2.805, -0.316], [-6.478, 0.0, -0.316], [-3.239, 0.0, -0.316], [-4.858, 2.805, -0.316], [0.0, 0.0, -0.316], [-1.619, 2.805, -0.316], [-3.239, 5.61, -0.316], [-6.478, -3.74, 0.316], [-1.619, 4.675, 0.316], [-4.858, -0.935, 0.316], [-6.478, 1.87, 0.316], [-1.619, -0.935, 0.316], [-3.239, 1.87, 0.316], [-4.858, 4.675, 0.316], [-6.478, -3.74, 2.296], [-1.619, 4.675, 2.296], [-4.858, -0.935, 2.296], [-6.478, 1.87, 2.296], [-1.619, -0.935, 2.296], [-3.239, 1.87, 2.296], [-4.858, 4.675, 2.296], [-4.858, -2.805, 2.929], [-6.478, 0.0, 2.929], [-3.239, 0.0, 2.929], [-4.858, 2.805, 2.929], [0.0, 0.0, 2.929], [-1.619, 2.805, 2.929], [-3.239, 5.61, 2.929], [-4.872, -2.803, 4.91], [-6.484, -0.005, 4.908], [-3.261, -0.014, 4.916], [-4.872, 2.81, 4.916], [-0.009, 0.002, 4.907], [-1.62, 2.795, 4.914], [-3.252, 5.606, 4.907], [-6.474, -3.747, 5.552], [-1.63, 4.674, 5.521], [-4.882, -0.946, 5.562], [-6.495, 1.862, 5.53], [-1.624, -0.937, 5.525], [-3.25, 1.863, 5.506], [-4.875, 4.686, 5.539], [-4.878, -2.813, 8.238], [-1.649, 4.665, 7.497], [-1.632, -0.935, 7.501], [-6.506, 1.856, 7.509], [-6.479, -3.745, 7.539], [-3.26, 1.854, 7.501], [-4.9, -0.952, 7.555], [-4.896, 2.808, 8.045], [-3.258, -0.036, 8.073], [-1.625, 2.805, 8.059], [-3.256, 5.609, 8.157], [-6.529, -0.001, 8.194], [-4.898, 4.683, 7.524], [-8.116, 2.792, 8.194], [-3.307, 5.626, 10.089], [-6.622, 0.001, 10.14], [-1.78, 2.722, 10.088], [-3.237, 0.095, 10.105], [-4.792, 2.72, 10.076], [-8.109, 2.796, 10.137], [-4.859, 4.769, 11.022], [-3.279, 1.834, 10.82], [-5.169, -1.023, 11.035], [-1.532, -0.99, 10.994], [-6.546, 1.829, 10.985], [-1.779, 4.752, 11.044], [-4.897, -2.823, 10.228], [-6.441, -3.809, 11.052], [-4.708, -2.823, 13.42], [-3.559, 4.628, 13.224], [-5.268, 0.008, 13.304], [-5.878, 2.851, 13.219], [-0.813, 3.745, 13.215], [-3.065, 1.851, 13.256], [-2.552, -1.041, 13.297], [-0.418, 0.889, 13.332], [-1.447, 6.52, 13.45], [-4.722, 1.582, 15.518], [-5.304, 4.356, 15.536], [-4.218, -1.31, 15.58], [-6.44, -3.166, 15.622], [-6.909, -0.308, 15.594], [-2.6, 3.39, 15.606], [-3.187, 6.194, 15.586], [-7.435, 2.427, 15.613], [-2.104, 0.617, 15.602], [-1.538, 2.166, 17.852], [-3.168, -2.512, 17.865], [-6.408, 1.225, 17.891], [-1.005, -0.665, 17.841], [-4.274, 3.073, 17.829], [-5.876, -1.607, 17.869], [-2.087, 4.997, 17.835], [-3.748, 0.324, 17.81], [-5.329, -4.353, 17.852], [-3.345, 1.84, 20.086], [-4.932, -2.821, 20.158], [-1.68, 6.518, 20.173], [-2.691, -0.945, 20.106], [-5.928, 2.806, 20.162], [-1.062, 3.709, 20.157], [-3.76, 4.685, 20.123], [-5.389, -0.003, 20.154], [-0.531, 0.919, 20.13]]}}, {"contact_face": "(001)", "contact_strains_percent": [2.0, -0.1], "area_angstrom2": 45.4, "formula": "Nb17O46Pt24Zn39", "electron_barrier_eV": -0.98, "hole_barrier_eV": 3.48, "interface_energy_J_per_m2": -0.54, "rough_electron_barrier_at_the_opposite_face_eV": 0.25, "k_mesh": [6, 4, 1], "largest_force_eV_per_angstrom": 0.144, "relaxation_settled": true, "thickest_mixed_layer_angstrom": 0.0, "contact_atoms": 41, "contact_atoms_over_3.6_angstrom_from_the_semiconductors": 24, "structure_from_the_learned_potential": {"lattice_angstrom": [[0.0, 5.61, 0.0], [-8.097, -2.805, 0.0], [2.883, 0.101, 36.77]], "species": ["Pt", "Pt", "Pt", "Pt", "Pt", "Pt", "Pt", "Pt", "Nb", "Nb", "Nb", "Nb", "O", "O", "O", "O", "O", "O", "Zn", "Zn", "Zn", "Zn", "O", "O", "O", "O", "O", "Zn", "Zn", "Zn", "Zn", "Zn", "O", "O", "O", "O", "O", "Zn", "Zn", "Zn", "Zn", "Zn", "O", "O", "O", "O", "O", "Zn", "Zn", "Zn", "Zn", "Zn", "O", "O", "O", "O", "O", "Zn", "Zn", "Zn", "Zn", "Zn", "O", "O", "O", "O", "O", "Zn", "Zn", "Zn", "Zn", "Zn", "O", "O", "O", "O", "O", "Zn", "Zn", "Zn", "Zn", "Zn", "Zn", "Zn", "O", "O", "O", "Zn", "O", "Zn", "Zn", "O", "O", "O", "O", "O", "O", "Nb", "Nb", "Nb", "Nb", "Nb", "Pt", "Pt", "Pt", "Pt", "Pt", "Pt", "Pt", "Pt", "Nb", "Nb", "Nb", "Nb", "Pt", "Pt", "Pt", "Pt", "Pt", "Pt", "Pt", "Pt", "Nb", "Nb", "Nb", "Nb"], "cartesian_positions_angstrom": [[-4.981, 2.974, -15.489], [-0.961, 0.166, -15.421], [-0.924, 2.97, -15.415], [-4.979, 0.164, -15.365], [-7.018, -1.263, -13.944], [-7.004, 1.612, -13.947], [-2.948, 4.354, -13.92], [-2.966, 1.578, -13.911], [-4.946, 2.971, -12.79], [-0.741, 2.996, -12.572], [-1.088, 0.184, -12.539], [-5.185, 0.125, -12.465], [-7.131, 0.24, -11.293], [-5.017, -1.372, -11.296], [-2.598, 0.176, -11.21], [-4.908, 1.685, -11.15], [-0.017, 0.079, -10.768], [-1.616, 2.861, -10.747], [-3.166, 1.74, -10.176], [-6.614, 1.804, -10.137], [-7.945, -0.948, -10.0], [-1.72, 4.646, -9.947], [-3.232, 1.86, -8.252], [-6.492, 1.868, -8.225], [-8.086, -0.926, -8.109], [-1.617, 4.675, -8.068], [-4.857, -0.923, -8.109], [-4.854, 2.853, -7.591], [-3.312, -0.002, -7.497], [-6.404, -0.002, -7.497], [-1.65, 2.773, -7.481], [-8.067, 2.799, -7.465], [-6.485, 0.011, -5.529], [-3.233, 0.01, -5.529], [-4.857, 2.794, -5.589], [0.008, 0.003, -5.524], [-1.628, 2.802, -5.536], [0.001, 1.879, -4.894], [-4.859, -0.949, -4.917], [-6.458, 1.874, -4.896], [-1.623, 4.678, -4.898], [-3.257, 1.873, -4.896], [0.0, 1.87, -2.929], [-4.858, -0.935, -2.929], [-6.478, 1.87, -2.929], [-1.619, 4.675, -2.929], [-3.239, 1.87, -2.929], [-6.478, 0.0, -2.296], [-3.239, 0.0, -2.296], [-4.858, 2.805, -2.296], [0.0, 0.0, -2.296], [-1.619, 2.805, -2.296], [-6.478, 0.0, -0.316], [-3.239, 0.0, -0.316], [-4.858, 2.805, -0.316], [0.0, 0.0, -0.316], [-1.619, 2.805, -0.316], [0.0, 1.87, 0.316], [-4.858, -0.935, 0.316], [-6.478, 1.87, 0.316], [-1.619, 4.675, 0.316], [-3.239, 1.87, 0.316], [0.0, 1.87, 2.296], [-4.858, -0.935, 2.296], [-6.478, 1.87, 2.296], [-1.619, 4.675, 2.296], [-3.239, 1.87, 2.296], [-6.478, 0.0, 2.929], [-3.239, 0.0, 2.929], [-4.858, 2.805, 2.929], [0.0, 0.0, 2.929], [-1.619, 2.805, 2.929], [-6.478, 0.022, 4.93], [-3.234, 0.005, 4.944], [-4.88, 2.792, 4.935], [0.007, -0.035, 4.936], [-1.615, 2.824, 4.918], [0.0, 1.85, 5.442], [-4.873, -0.945, 5.476], [-6.48, 1.866, 5.589], [-1.619, 4.676, 5.55], [-3.234, 1.893, 5.473], [-4.792, 2.822, 8.148], [-3.322, 0.081, 7.935], [0.001, 1.808, 7.409], [-3.18, 1.935, 7.484], [-4.889, -0.948, 7.478], [-1.52, 2.772, 8.084], [-6.445, 1.862, 7.669], [-6.534, -0.048, 8.081], [-8.088, -2.788, 8.202], [-1.673, 4.686, 7.596], [-6.662, -1.008, 9.852], [-0.706, 0.16, 10.06], [-0.835, 3.135, 10.018], [-3.792, 0.292, 10.018], [-3.93, 3.106, 10.081], [-2.323, 4.476, 10.474], [-5.169, -1.025, 10.955], [-8.269, -1.128, 11.457], [-8.112, 1.649, 11.623], [-4.059, 1.662, 11.588], [-6.134, 3.064, 12.809], [-6.166, 0.319, 12.898], [-2.119, 0.274, 12.794], [-2.128, 3.067, 12.804], [-8.198, -1.128, 14.299], [-4.11, 1.675, 14.34], [-4.113, -1.129, 14.344], [-8.193, 1.688, 14.365], [-2.11, 0.273, 15.752], [-6.156, 0.266, 15.75], [-2.108, 3.08, 15.74], [-6.151, 3.08, 15.729], [-8.176, 1.677, 17.134], [-4.132, -1.128, 17.121], [-8.177, -1.133, 17.111], [-4.134, 1.674, 17.129], [-2.106, 0.271, 18.585], [-6.158, 0.27, 18.567], [-2.105, 3.075, 18.534], [-6.154, 3.078, 18.561], [-4.132, 1.667, 19.952], [-8.176, 1.674, 19.955], [-4.132, -1.132, 19.947], [-8.178, -1.14, 19.954]]}, "structure_relaxed_in_r2scan": {"lattice_angstrom": [[0.0, 5.61, 0.0], [-8.097, -2.805, 0.0], [2.819, 0.077, 36.733]], "species": ["Pt", "Pt", "Pt", "Pt", "Pt", "Pt", "Pt", "Pt", "Nb", "Nb", "Nb", "Nb", "O", "O", "O", "O", "O", "O", "Zn", "Zn", "Zn", "Zn", "O", "O", "O", "O", "O", "Zn", "Zn", "Zn", "Zn", "Zn", "O", "O", "O", "O", "O", "Zn", "Zn", "Zn", "Zn", "Zn", "O", "O", "O", "O", "O", "Zn", "Zn", "Zn", "Zn", "Zn", "O", "O", "O", "O", "O", "Zn", "Zn", "Zn", "Zn", "Zn", "O", "O", "O", "O", "O", "Zn", "Zn", "Zn", "Zn", "Zn", "O", "O", "O", "O", "O", "Zn", "Zn", "Zn", "Zn", "Zn", "Zn", "Zn", "O", "O", "O", "Zn", "O", "Zn", "Zn", "O", "O", "O", "O", "O", "O", "Nb", "Nb", "Nb", "Nb", "Nb", "Pt", "Pt", "Pt", "Pt", "Pt", "Pt", "Pt", "Pt", "Nb", "Nb", "Nb", "Nb", "Pt", "Pt", "Pt", "Pt", "Pt", "Pt", "Pt", "Pt", "Nb", "Nb", "Nb", "Nb"], "cartesian_positions_angstrom": [[-4.894, 3.0, -15.461], [-0.87, 0.182, -15.361], [-0.814, 2.989, -15.357], [-4.894, 0.193, -15.352], [-6.889, -1.24, -13.914], [-6.893, 1.634, -13.911], [-2.893, 4.356, -13.914], [-2.889, 1.618, -13.915], [-4.883, 2.971, -12.747], [-0.583, 2.996, -12.556], [-1.098, 0.198, -12.558], [-4.884, 0.125, -12.445], [-7.111, 0.213, -11.258], [-4.905, -1.378, -11.262], [-2.661, 0.193, -11.25], [-4.877, 1.686, -11.112], [-0.079, 0.059, -10.739], [-1.585, 2.859, -10.733], [-3.14, 1.789, -10.158], [-6.617, 1.803, -10.164], [-7.974, -0.963, -9.982], [-1.766, 4.645, -9.974], [-3.23, 1.861, -8.23], [-6.501, 1.864, -8.236], [-8.089, -0.927, -8.09], [-1.635, 4.682, -8.084], [-4.861, -0.928, -8.072], [-4.865, 2.842, -7.597], [-3.312, 0.003, -7.494], [-6.412, 0.004, -7.502], [-1.648, 2.788, -7.481], [-8.078, 2.791, -7.479], [-6.488, 0.01, -5.521], [-3.234, 0.01, -5.516], [-4.861, 2.789, -5.583], [0.005, -0.002, -5.527], [-1.63, 2.802, -5.529], [-0.001, 1.875, -4.902], [-4.862, -0.951, -4.927], [-6.462, 1.873, -4.9], [-1.623, 4.679, -4.902], [-3.26, 1.874, -4.899], [0.0, 1.87, -2.929], [-4.858, -0.935, -2.929], [-6.478, 1.87, -2.929], [-1.619, 4.675, -2.929], [-3.239, 1.87, -2.929], [-6.478, 0.0, -2.296], [-3.239, 0.0, -2.296], [-4.858, 2.805, -2.296], [0.0, 0.0, -2.296], [-1.619, 2.805, -2.296], [-6.478, 0.0, -0.316], [-3.239, 0.0, -0.316], [-4.858, 2.805, -0.316], [0.0, 0.0, -0.316], [-1.619, 2.805, -0.316], [0.0, 1.87, 0.316], [-4.858, -0.935, 0.316], [-6.478, 1.87, 0.316], [-1.619, 4.675, 0.316], [-3.239, 1.87, 0.316], [0.0, 1.87, 2.296], [-4.858, -0.935, 2.296], [-6.478, 1.87, 2.296], [-1.619, 4.675, 2.296], [-3.239, 1.87, 2.296], [-6.478, 0.0, 2.929], [-3.239, 0.0, 2.929], [-4.858, 2.805, 2.929], [0.0, 0.0, 2.929], [-1.619, 2.805, 2.929], [-6.479, 0.025, 4.922], [-3.237, 0.006, 4.936], [-4.881, 2.792, 4.931], [0.0, -0.04, 4.931], [-1.627, 2.83, 4.913], [-0.006, 1.853, 5.428], [-4.872, -0.94, 5.483], [-6.481, 1.871, 5.597], [-1.628, 4.681, 5.57], [-3.236, 1.891, 5.493], [-4.784, 2.832, 8.146], [-3.338, 0.076, 7.989], [-0.004, 1.813, 7.39], [-3.181, 1.925, 7.509], [-4.892, -0.944, 7.482], [-1.515, 2.772, 8.086], [-6.441, 1.867, 7.677], [-6.547, -0.042, 8.077], [-8.086, -2.776, 8.192], [-1.685, 4.689, 7.615], [-6.666, -1.04, 9.827], [-0.654, 0.146, 10.06], [-0.81, 3.12, 10.002], [-3.81, 0.224, 10.093], [-3.912, 3.148, 10.111], [-2.234, 4.474, 10.503], [-5.23, -1.07, 10.968], [-8.261, -1.139, 11.466], [-8.053, 1.651, 11.651], [-3.976, 1.692, 11.613], [-6.088, 3.035, 12.836], [-6.102, 0.304, 12.889], [-2.082, 0.265, 12.828], [-2.071, 3.062, 12.842], [-8.13, -1.139, 14.302], [-4.086, 1.666, 14.318], [-4.091, -1.138, 14.356], [-8.154, 1.682, 14.36], [-2.075, 0.264, 15.752], [-6.118, 0.265, 15.756], [-2.072, 3.074, 15.748], [-6.118, 3.07, 15.743], [-8.142, 1.668, 17.133], [-4.102, -1.136, 17.138], [-8.136, -1.137, 17.114], [-4.099, 1.673, 17.125], [-2.07, 0.266, 18.572], [-6.12, 0.266, 18.571], [-2.068, 3.064, 18.527], [-6.128, 3.07, 18.568], [-4.092, 1.669, 19.942], [-8.148, 1.665, 19.951], [-4.1, -1.145, 19.931], [-8.141, -1.135, 19.93]]}}, {"contact_face": "(001)", "contact_strains_percent": [-0.1, -4.8], "area_angstrom2": 63.6, "formula": "Nb24O64Pt36Zn56", "electron_barrier_eV": -0.95, "hole_barrier_eV": 3.45, "interface_energy_J_per_m2": -0.25, "rough_electron_barrier_at_the_opposite_face_eV": 0.23, "depth_of_the_deepest_atom_whose_bonding_differs_from_the_bulks_angstrom": 5.5, "k_mesh": [6, 2, 1], "largest_force_eV_per_angstrom": 0.22, "relaxation_settled": true, "thickest_mixed_layer_angstrom": 0.4, "contact_atoms": 60, "contact_atoms_over_3.6_angstrom_from_the_semiconductors": 35, "structure_from_the_learned_potential": {"lattice_angstrom": [[0.0, 5.61, 0.0], [-11.336, -2.805, 0.0], [1.143, 3.059, 37.626]], "species": ["Pt", "Pt", "Pt", "Pt", "Pt", "Pt", "Pt", "Pt", "Pt", "Pt", "Pt", "Pt", "Nb", "Zn", "Nb", "Nb", "Nb", "Nb", "O", "O", "O", "O", "O", "O", "O", "O", "Zn", "Zn", "Zn", "Zn", "Zn", "Zn", "O", "O", "O", "O", "O", "O", "O", "Zn", "Zn", "Zn", "Zn", "Zn", "Zn", "Zn", "O", "O", "O", "O", "O", "O", "O", "Zn", "Zn", "Zn", "Zn", "Zn", "Zn", "Zn", "O", "O", "O", "O", "O", "O", "O", "Zn", "Zn", "Zn", "Zn", "Zn", "Zn", "Zn", "O", "O", "O", "O", "O", "O", "O", "Zn", "Zn", "Zn", "Zn", "Zn", "Zn", "Zn", "O", "O", "O", "O", "O", "O", "O", "Zn", "Zn", "Zn", "Zn", "Zn", "Zn", "Zn", "O", "O", "O", "O", "O", "O", "O", "Zn", "Zn", "Zn", "Zn", "Zn", "Zn", "Zn", "Zn", "O", "O", "O", "O", "Zn", "Zn", "Zn", "O", "Zn", "Zn", "Zn", "O", "O", "O", "O", "O", "O", "O", "O", "O", "Nb", "Nb", "Nb", "Nb", "Nb", "Nb", "Nb", "Pt", "Pt", "Pt", "Pt", "Pt", "Pt", "Pt", "Pt", "Pt", "Pt", "Pt", "Pt", "Nb", "Nb", "Nb", "Nb", "Nb", "Nb", "Pt", "Pt", "Pt", "Pt", "Pt", "Pt", "Pt", "Pt", "Pt", "Pt", "Pt", "Pt", "Nb", "Nb", "Nb", "Nb", "Nb", "Nb"], "cartesian_positions_angstrom": [[-3.247, 0.113, -15.634], [-7.051, 0.109, -15.626], [-10.742, 2.91, -15.592], [-7.041, 2.911, -15.584], [-3.242, 2.92, -15.579], [-10.752, 0.103, -15.549], [-1.378, 1.52, -14.005], [-5.13, 1.526, -14.016], [-1.371, 4.319, -13.999], [-5.134, 4.302, -14.01], [-8.843, -1.291, -13.843], [-8.858, 1.519, -13.84], [-3.27, 0.091, -12.804], [-6.923, 0.126, -12.775], [-10.847, -2.679, -12.743], [-6.932, 2.921, -12.593], [-10.848, 0.119, -12.537], [-3.242, 2.859, -12.37], [-3.244, 1.326, -11.262], [-1.119, 2.948, -11.202], [-5.392, 2.938, -11.236], [-3.265, 4.462, -11.12], [-7.991, 2.817, -10.783], [-11.25, -2.77, -10.782], [-6.576, 0.027, -10.774], [-9.849, -0.006, -10.719], [-5.023, -1.027, -10.157], [-8.187, -0.916, -10.157], [-1.538, 4.546, -10.13], [-9.564, 1.851, -10.131], [-0.18, 1.826, -9.94], [-6.338, 1.782, -9.981], [-4.874, -0.94, -8.236], [-1.6, 4.676, -8.228], [-8.114, -0.927, -8.189], [-9.701, 1.88, -8.189], [-0.016, 1.862, -8.066], [-3.232, 1.885, -8.105], [-6.464, 1.87, -8.09], [-3.249, 0.05, -7.59], [-4.785, 2.803, -7.504], [-1.697, 2.804, -7.478], [-6.475, -0.031, -7.495], [-9.71, 0.013, -7.493], [-8.092, 2.827, -7.495], [-0.0, 5.573, -7.48], [-9.711, 0.004, -5.541], [-6.479, -0.003, -5.544], [-8.103, 2.808, -5.542], [-3.24, -0.01, -5.588], [-4.866, 2.816, -5.53], [0.001, -0.004, -5.536], [-1.612, 2.818, -5.516], [-0.002, 1.873, -4.9], [-8.094, -0.935, -4.892], [-9.716, 1.869, -4.89], [-4.845, -0.93, -4.901], [-6.473, 1.872, -4.904], [-1.639, 4.685, -4.896], [-3.244, 1.856, -4.916], [0.0, 1.87, -2.929], [-8.097, -0.935, -2.929], [-9.716, 1.87, -2.929], [-4.858, -0.935, -2.929], [-6.478, 1.87, -2.929], [-1.619, 4.675, -2.929], [-3.239, 1.87, -2.929], [-9.716, 0.0, -2.296], [-6.478, 0.0, -2.296], [-8.097, 2.805, -2.296], [-3.239, 0.0, -2.296], [-4.858, 2.805, -2.296], [0.0, 0.0, -2.296], [-1.619, 2.805, -2.296], [-9.716, 0.0, -0.316], [-6.478, 0.0, -0.316], [-8.097, 2.805, -0.316], [-3.239, 0.0, -0.316], [-4.858, 2.805, -0.316], [0.0, 0.0, -0.316], [-1.619, 2.805, -0.316], [0.0, 1.87, 0.316], [-8.097, -0.935, 0.316], [-9.716, 1.87, 0.316], [-4.858, -0.935, 0.316], [-6.478, 1.87, 0.316], [-1.619, 4.675, 0.316], [-3.239, 1.87, 0.316], [0.0, 1.87, 2.296], [-8.097, -0.935, 2.296], [-9.716, 1.87, 2.296], [-4.858, -0.935, 2.296], [-6.478, 1.87, 2.296], [-1.619, 4.675, 2.296], [-3.239, 1.87, 2.296], [-9.716, 0.0, 2.929], [-6.478, 0.0, 2.929], [-8.097, 2.805, 2.929], [-3.239, 0.0, 2.929], [-4.858, 2.805, 2.929], [0.0, 0.0, 2.929], [-1.619, 2.805, 2.929], [-9.716, -0.005, 4.96], [-6.492, 0.004, 4.954], [-8.096, 2.794, 4.968], [-3.201, -0.027, 4.927], [-4.895, 2.802, 4.972], [0.014, 0.042, 4.881], [-1.633, 2.798, 4.894], [-0.026, 1.886, 5.53], [-8.093, -0.948, 5.568], [-9.744, 1.873, 5.286], [-4.84, -0.91, 5.515], [-6.493, 1.85, 5.606], [-1.572, 4.665, 5.696], [-3.244, 1.846, 5.463], [-4.881, 2.886, 7.962], [-8.214, -0.98, 7.556], [-11.41, -1.013, 7.556], [-3.248, 1.95, 7.514], [-4.914, -0.838, 7.543], [-9.817, -0.085, 8.196], [-1.602, 3.077, 7.68], [-3.362, 0.159, 8.208], [-6.553, 1.883, 7.694], [-0.354, -0.167, 7.761], [-6.624, -0.021, 8.214], [-8.182, 2.812, 8.351], [-9.978, 1.837, 8.439], [-1.976, 4.623, 8.904], [-6.399, -0.984, 9.965], [-8.572, 0.431, 10.282], [-8.495, 3.084, 10.301], [-0.334, 0.353, 10.508], [-3.614, 0.348, 10.455], [-3.625, 3.235, 10.502], [-0.322, 3.203, 10.492], [-10.101, 1.78, 10.689], [-1.846, 4.571, 10.896], [-4.954, -1.015, 11.094], [-7.973, -1.017, 11.674], [-7.765, 1.75, 11.826], [-3.828, 1.786, 11.938], [-0.246, 1.773, 11.913], [-5.837, 3.175, 13.065], [-5.833, 0.371, 13.086], [-2.072, 0.339, 13.179], [-9.705, 3.163, 13.128], [-2.062, 3.196, 13.191], [-9.717, 0.385, 13.146], [-7.755, -1.032, 14.686], [-7.747, 1.773, 14.712], [-3.99, 1.771, 14.745], [-11.539, -1.039, 14.775], [-3.965, 4.575, 14.79], [-11.545, 1.772, 14.817], [-5.882, 0.362, 16.175], [-9.637, 0.363, 16.194], [-2.099, 3.17, 16.244], [-5.882, 3.174, 16.175], [-9.636, 3.172, 16.19], [-2.102, 0.365, 16.244], [-3.997, 4.575, 17.636], [-7.759, -1.037, 17.604], [-11.526, -1.038, 17.634], [-3.997, 1.768, 17.628], [-7.757, 1.769, 17.607], [-11.525, 1.77, 17.641], [-5.885, 0.366, 19.161], [-9.644, 0.366, 19.159], [-2.088, 3.171, 19.161], [-5.88, 3.17, 19.15], [-9.643, 3.171, 19.172], [-2.09, 0.367, 19.176], [-7.765, 1.764, 20.579], [-11.524, 1.77, 20.599], [-3.994, 4.574, 20.578], [-7.765, -1.042, 20.579], [-11.523, -1.044, 20.602], [-3.995, 1.762, 20.58]]}, "structure_relaxed_in_r2scan": {"lattice_angstrom": [[0.0, 5.61, 0.0], [-11.336, -2.805, 0.0], [1.125, 3.039, 37.566]], "species": ["Pt", "Pt", "Pt", "Pt", "Pt", "Pt", "Pt", "Pt", "Pt", "Pt", "Pt", "Pt", "Nb", "Zn", "Nb", "Nb", "Nb", "Nb", "O", "O", "O", "O", "O", "O", "O", "O", "Zn", "Zn", "Zn", "Zn", "Zn", "Zn", "O", "O", "O", "O", "O", "O", "O", "Zn", "Zn", "Zn", "Zn", "Zn", "Zn", "Zn", "O", "O", "O", "O", "O", "O", "O", "Zn", "Zn", "Zn", "Zn", "Zn", "Zn", "Zn", "O", "O", "O", "O", "O", "O", "O", "Zn", "Zn", "Zn", "Zn", "Zn", "Zn", "Zn", "O", "O", "O", "O", "O", "O", "O", "Zn", "Zn", "Zn", "Zn", "Zn", "Zn", "Zn", "O", "O", "O", "O", "O", "O", "O", "Zn", "Zn", "Zn", "Zn", "Zn", "Zn", "Zn", "O", "O", "O", "O", "O", "O", "O", "Zn", "Zn", "Zn", "Zn", "Zn", "Zn", "Zn", "Zn", "O", "O", "O", "O", "Zn", "Zn", "Zn", "O", "Zn", "Zn", "Zn", "O", "O", "O", "O", "O", "O", "O", "O", "O", "Nb", "Nb", "Nb", "Nb", "Nb", "Nb", "Nb", "Pt", "Pt", "Pt", "Pt", "Pt", "Pt", "Pt", "Pt", "Pt", "Pt", "Pt", "Pt", "Nb", "Nb", "Nb", "Nb", "Nb", "Nb", "Pt", "Pt", "Pt", "Pt", "Pt", "Pt", "Pt", "Pt", "Pt", "Pt", "Pt", "Pt", "Nb", "Nb", "Nb", "Nb", "Nb", "Nb"], "cartesian_positions_angstrom": [[-3.251, 0.136, -15.608], [-7.04, 0.129, -15.614], [-10.748, 2.933, -15.554], [-7.024, 2.932, -15.543], [-3.253, 2.941, -15.581], [-10.761, 0.126, -15.534], [-1.4, 1.539, -14.013], [-5.115, 1.547, -14.0], [-1.389, 4.333, -14.0], [-5.125, 4.339, -13.996], [-8.848, -1.284, -13.868], [-8.864, 1.533, -13.872], [-3.259, 0.122, -12.753], [-6.946, 0.14, -12.79], [-10.84, -2.665, -12.752], [-6.919, 2.938, -12.598], [-10.878, 0.131, -12.567], [-3.235, 2.885, -12.426], [-3.253, 1.362, -11.263], [-1.071, 2.959, -11.196], [-5.426, 2.952, -11.24], [-3.256, 4.462, -11.108], [-8.02, 2.81, -10.785], [-11.241, -2.776, -10.778], [-6.578, 0.016, -10.76], [-9.831, -0.012, -10.728], [-5.01, -1.022, -10.172], [-8.185, -0.93, -10.153], [-1.533, 4.553, -10.137], [-9.575, 1.833, -10.118], [-0.14, 1.821, -9.943], [-6.362, 1.779, -9.995], [-4.874, -0.953, -8.239], [-1.597, 4.661, -8.226], [-8.117, -0.937, -8.176], [-9.7, 1.869, -8.172], [-0.017, 1.853, -8.061], [-3.235, 1.869, -8.077], [-6.464, 1.864, -8.095], [-3.249, 0.03, -7.6], [-4.791, 2.797, -7.51], [-1.694, 2.796, -7.484], [-6.472, -0.036, -7.51], [-9.71, 0.003, -7.49], [-8.088, 2.818, -7.496], [-0.002, 5.566, -7.482], [-9.711, -0.002, -5.532], [-6.477, -0.009, -5.548], [-8.101, 2.802, -5.536], [-3.24, -0.019, -5.584], [-4.867, 2.811, -5.525], [-0.0, -0.011, -5.531], [-1.612, 2.812, -5.511], [-0.003, 1.868, -4.904], [-8.09, -0.939, -4.897], [-9.716, 1.866, -4.894], [-4.845, -0.935, -4.905], [-6.472, 1.865, -4.908], [-1.639, 4.679, -4.899], [-3.244, 1.851, -4.926], [0.0, 1.87, -2.929], [-8.097, -0.935, -2.929], [-9.716, 1.87, -2.929], [-4.858, -0.935, -2.929], [-6.478, 1.87, -2.929], [-1.619, 4.675, -2.929], [-3.239, 1.87, -2.929], [-9.716, 0.0, -2.296], [-6.478, 0.0, -2.296], [-8.097, 2.805, -2.296], [-3.239, 0.0, -2.296], [-4.858, 2.805, -2.296], [0.0, 0.0, -2.296], [-1.619, 2.805, -2.296], [-9.716, 0.0, -0.316], [-6.478, 0.0, -0.316], [-8.097, 2.805, -0.316], [-3.239, 0.0, -0.316], [-4.858, 2.805, -0.316], [0.0, 0.0, -0.316], [-1.619, 2.805, -0.316], [0.0, 1.87, 0.316], [-8.097, -0.935, 0.316], [-9.716, 1.87, 0.316], [-4.858, -0.935, 0.316], [-6.478, 1.87, 0.316], [-1.619, 4.675, 0.316], [-3.239, 1.87, 0.316], [0.0, 1.87, 2.296], [-8.097, -0.935, 2.296], [-9.716, 1.87, 2.296], [-4.858, -0.935, 2.296], [-6.478, 1.87, 2.296], [-1.619, 4.675, 2.296], [-3.239, 1.87, 2.296], [-9.716, 0.0, 2.929], [-6.478, 0.0, 2.929], [-8.097, 2.805, 2.929], [-3.239, 0.0, 2.929], [-4.858, 2.805, 2.929], [0.0, 0.0, 2.929], [-1.619, 2.805, 2.929], [-9.716, -0.004, 4.959], [-6.484, 0.006, 4.945], [-8.094, 2.792, 4.964], [-3.187, -0.035, 4.927], [-4.891, 2.8, 4.97], [0.025, 0.051, 4.874], [-1.632, 2.799, 4.897], [-0.028, 1.886, 5.558], [-8.082, -0.943, 5.567], [-9.741, 1.873, 5.29], [-4.832, -0.907, 5.529], [-6.491, 1.848, 5.622], [-1.557, 4.662, 5.689], [-3.243, 1.84, 5.481], [-4.884, 2.898, 7.964], [-8.211, -0.969, 7.552], [-11.414, -1.01, 7.587], [-3.256, 1.955, 7.524], [-4.916, -0.831, 7.55], [-9.807, -0.064, 8.163], [-1.608, 3.049, 7.747], [-3.395, 0.181, 8.282], [-6.547, 1.886, 7.704], [-0.346, -0.186, 7.792], [-6.626, -0.018, 8.258], [-8.179, 2.826, 8.338], [-9.958, 1.844, 8.448], [-1.958, 4.631, 8.874], [-6.358, -0.94, 10.01], [-8.532, 0.436, 10.278], [-8.438, 3.078, 10.295], [-0.295, 0.295, 10.546], [-3.602, 0.365, 10.39], [-3.608, 3.253, 10.474], [-0.286, 3.25, 10.534], [-10.043, 1.78, 10.716], [-1.886, 4.562, 10.897], [-4.935, -1.0, 11.166], [-7.96, -1.02, 11.678], [-7.736, 1.758, 11.859], [-3.837, 1.793, 11.883], [-0.24, 1.768, 11.913], [-5.844, 3.172, 13.086], [-5.849, 0.38, 13.114], [-2.123, 0.305, 13.124], [-9.695, 3.162, 13.146], [-2.087, 3.176, 13.172], [-9.7, 0.382, 13.157], [-7.746, -1.036, 14.679], [-7.764, 1.773, 14.694], [-4.013, 1.766, 14.713], [-11.554, -1.051, 14.723], [-3.982, 4.571, 14.798], [-11.572, 1.765, 14.802], [-5.891, 0.364, 16.175], [-9.665, 0.366, 16.163], [-2.112, 3.17, 16.206], [-5.894, 3.169, 16.184], [-9.664, 3.168, 16.16], [-2.112, 0.366, 16.218], [-4.002, 4.572, 17.63], [-7.79, -1.038, 17.58], [-11.538, -1.037, 17.598], [-4.004, 1.766, 17.605], [-7.785, 1.766, 17.576], [-11.541, 1.769, 17.621], [-5.907, 0.364, 19.127], [-9.661, 0.363, 19.139], [-2.097, 3.168, 19.124], [-5.907, 3.167, 19.104], [-9.659, 3.166, 19.143], [-2.1, 0.371, 19.136], [-7.777, 1.766, 20.536], [-11.545, 1.77, 20.562], [-4.011, 4.571, 20.522], [-7.779, -1.042, 20.533], [-11.545, -1.04, 20.559], [-4.015, 1.769, 20.528]]}}, {"contact_face": "(011)", "contact_strains_percent": [3.4, -0.1], "area_angstrom2": 54.5, "formula": "Nb18O53Pt32Zn49", "electron_barrier_eV": -1.12, "hole_barrier_eV": 3.62, "interface_energy_J_per_m2": 0.68, "rough_electron_barrier_at_the_opposite_face_eV": 0.77, "depth_of_the_deepest_atom_whose_bonding_differs_from_the_bulks_angstrom": 5.4, "k_mesh": [6, 4, 1], "largest_force_eV_per_angstrom": 0.092, "relaxation_settled": true, "thickest_mixed_layer_angstrom": 0.8, "contact_atoms": 50, "contact_atoms_over_3.6_angstrom_from_the_semiconductors": 33, "structure_from_the_learned_potential": {"lattice_angstrom": [[0.0, 5.61, 0.0], [-9.716, 0.0, 0.0], [-2.299, 1.694, 37.652]], "species": ["Pt", "Pt", "Pt", "Pt", "Pt", "Pt", "Pt", "Pt", "Zn", "Nb", "Nb", "O", "O", "O", "O", "O", "O", "Zn", "Zn", "Zn", "Zn", "Zn", "O", "O", "O", "O", "O", "O", "Zn", "Zn", "Zn", "Zn", "Zn", "Zn", "O", "O", "O", "O", "O", "O", "Zn", "Zn", "Zn", "Zn", "Zn", "Zn", "O", "O", "O", "O", "O", "O", "Zn", "Zn", "Zn", "Zn", "Zn", "Zn", "O", "O", "O", "O", "O", "O", "Zn", "Zn", "Zn", "Zn", "Zn", "Zn", "O", "O", "O", "O", "O", "O", "Zn", "Zn", "Zn", "Zn", "Zn", "Zn", "O", "O", "O", "O", "O", "O", "Zn", "Zn", "Zn", "Zn", "Zn", "Zn", "Zn", "O", "Zn", "O", "Zn", "O", "Zn", "O", "O", "Zn", "Zn", "O", "O", "O", "O", "O", "O", "Zn", "Nb", "Nb", "Nb", "Nb", "Pt", "Pt", "Pt", "Pt", "Pt", "Pt", "Pt", "Pt", "Nb", "Nb", "Nb", "Nb", "Pt", "Pt", "Pt", "Pt", "Pt", "Pt", "Pt", "Pt", "Nb", "Nb", "Nb", "Nb", "Pt", "Pt", "Pt", "Pt", "Pt", "Pt", "Pt", "Pt", "Nb", "Nb", "Nb", "Nb"], "cartesian_positions_angstrom": [[-2.715, 0.85, -14.311], [-2.699, 3.539, -14.306], [-7.614, 2.239, -14.289], [-7.592, 4.971, -14.268], [-5.466, 0.81, -13.21], [-0.522, 2.183, -13.198], [-0.422, 5.008, -13.188], [-5.351, 3.537, -13.178], [-3.386, 4.974, -12.483], [-8.096, 0.844, -12.145], [-3.283, 2.089, -11.7], [-3.178, 0.282, -10.764], [-1.761, 2.835, -10.763], [-8.058, 2.48, -10.726], [-6.7, 5.625, -10.718], [-9.522, 5.595, -10.709], [-4.691, 2.811, -10.597], [-4.936, 4.796, -10.186], [-1.561, 4.772, -10.173], [-0.163, 1.868, -10.046], [-8.097, 4.331, -10.053], [-6.31, 1.855, -9.978], [-4.876, 4.707, -8.252], [-1.605, 4.691, -8.24], [-0.024, 1.876, -8.131], [-8.096, 4.609, -8.131], [-6.456, 1.874, -8.07], [-3.236, 1.887, -8.063], [-3.239, 0.056, -7.57], [-4.783, 2.835, -7.52], [-1.685, 2.823, -7.519], [-0.004, 5.59, -7.509], [-6.477, 5.581, -7.489], [-8.108, 2.752, -7.438], [-6.482, -0.004, -5.538], [-8.101, 2.795, -5.5], [-3.238, -0.009, -5.571], [-4.865, 2.825, -5.535], [0.002, -0.002, -5.554], [-1.609, 2.821, -5.535], [-8.101, 4.674, -4.895], [-0.02, 1.865, -4.897], [-4.846, 4.682, -4.9], [-6.459, 1.87, -4.901], [-1.631, 4.681, -4.904], [-3.239, 1.868, -4.93], [-8.097, 4.675, -2.929], [0.0, 1.87, -2.929], [-4.858, 4.675, -2.929], [-6.478, 1.87, -2.929], [-1.619, 4.675, -2.929], [-3.239, 1.87, -2.929], [-6.478, 0.0, -2.296], [-8.097, 2.805, -2.296], [-3.239, 0.0, -2.296], [-4.858, 2.805, -2.296], [0.0, 0.0, -2.296], [-1.619, 2.805, -2.296], [-6.478, 0.0, -0.316], [-8.097, 2.805, -0.316], [-3.239, 0.0, -0.316], [-4.858, 2.805, -0.316], [0.0, 0.0, -0.316], [-1.619, 2.805, -0.316], [-8.097, 4.675, 0.316], [0.0, 1.87, 0.316], [-4.858, 4.675, 0.316], [-6.478, 1.87, 0.316], [-1.619, 4.675, 0.316], [-3.239, 1.87, 0.316], [-8.097, 4.675, 2.296], [0.0, 1.87, 2.296], [-4.858, 4.675, 2.296], [-6.478, 1.87, 2.296], [-1.619, 4.675, 2.296], [-3.239, 1.87, 2.296], [-6.478, 0.0, 2.929], [-8.097, 2.805, 2.929], [-3.239, 0.0, 2.929], [-4.858, 2.805, 2.929], [0.0, 0.0, 2.929], [-1.619, 2.805, 2.929], [-6.469, 0.012, 4.943], [-8.094, 2.808, 4.949], [-3.259, -0.03, 4.925], [-4.86, 2.826, 4.96], [-0.009, -0.02, 4.978], [-1.618, 2.805, 4.934], [-8.06, 4.674, 5.52], [-0.0, 1.867, 5.26], [-4.871, 4.69, 5.601], [-6.469, 1.871, 5.551], [-1.667, 4.659, 5.543], [-3.246, 1.84, 5.481], [-0.029, 0.026, 7.908], [-3.144, 1.803, 7.441], [-4.758, 2.78, 7.975], [-8.114, 4.714, 7.514], [-6.532, 0.067, 8.225], [-1.611, 4.635, 7.539], [-3.23, 5.612, 8.265], [-4.892, 4.708, 7.658], [-6.513, 1.935, 7.542], [-8.043, 2.922, 8.292], [-1.68, 2.813, 8.263], [0.042, 1.837, 8.558], [-4.662, 1.858, 9.764], [-7.394, 3.644, 10.159], [-7.314, 0.721, 10.08], [-2.324, 2.815, 10.102], [-2.739, 5.477, 10.175], [-9.667, 1.285, 10.538], [-6.204, 2.22, 10.732], [-3.157, 1.422, 11.341], [-7.342, 5.046, 11.699], [-2.212, 4.101, 11.595], [-5.108, 3.773, 12.578], [-0.203, 5.366, 12.567], [-5.287, 0.926, 12.735], [-0.285, 2.552, 12.681], [-2.905, 2.546, 13.824], [-2.942, 5.4, 13.764], [-7.812, 1.063, 13.872], [-7.791, 3.814, 13.901], [-5.692, 5.243, 15.111], [-5.648, 2.447, 15.052], [-0.774, 1.115, 15.035], [-0.8, 3.93, 15.032], [-8.374, 5.286, 16.261], [-8.379, 2.474, 16.291], [-3.509, 1.095, 16.233], [-3.507, 3.906, 16.211], [-1.276, 5.304, 17.393], [-1.278, 2.5, 17.392], [-6.126, 1.07, 17.413], [-6.124, 3.871, 17.423], [-3.976, 5.294, 18.592], [-3.98, 2.489, 18.58], [-8.86, 1.083, 18.611], [-8.862, 3.885, 18.614], [-6.718, 5.286, 19.805], [-6.722, 2.475, 19.805], [-1.852, 1.094, 19.8], [-1.845, 3.894, 19.799], [-9.322, 5.288, 20.948], [-9.332, 2.478, 20.973], [-4.478, 1.094, 20.954], [-4.473, 3.897, 20.929], [-2.35, 5.312, 22.147], [-2.341, 2.504, 22.169], [-7.182, 1.053, 22.177], [-7.18, 3.863, 22.152]]}, "structure_relaxed_in_r2scan": {"lattice_angstrom": [[0.0, 5.61, 0.0], [-9.716, 0.0, 0.0], [-2.483, 1.681, 37.599]], "species": ["Pt", "Pt", "Pt", "Pt", "Pt", "Pt", "Pt", "Pt", "Zn", "Nb", "Nb", "O", "O", "O", "O", "O", "O", "Zn", "Zn", "Zn", "Zn", "Zn", "O", "O", "O", "O", "O", "O", "Zn", "Zn", "Zn", "Zn", "Zn", "Zn", "O", "O", "O", "O", "O", "O", "Zn", "Zn", "Zn", "Zn", "Zn", "Zn", "O", "O", "O", "O", "O", "O", "Zn", "Zn", "Zn", "Zn", "Zn", "Zn", "O", "O", "O", "O", "O", "O", "Zn", "Zn", "Zn", "Zn", "Zn", "Zn", "O", "O", "O", "O", "O", "O", "Zn", "Zn", "Zn", "Zn", "Zn", "Zn", "O", "O", "O", "O", "O", "O", "Zn", "Zn", "Zn", "Zn", "Zn", "Zn", "Zn", "O", "Zn", "O", "Zn", "O", "Zn", "O", "O", "Zn", "Zn", "O", "O", "O", "O", "O", "O", "Zn", "Nb", "Nb", "Nb", "Nb", "Pt", "Pt", "Pt", "Pt", "Pt", "Pt", "Pt", "Pt", "Nb", "Nb", "Nb", "Nb", "Pt", "Pt", "Pt", "Pt", "Pt", "Pt", "Pt", "Pt", "Nb", "Nb", "Nb", "Nb", "Pt", "Pt", "Pt", "Pt", "Pt", "Pt", "Pt", "Pt", "Nb", "Nb", "Nb", "Nb"], "cartesian_positions_angstrom": [[-2.589, 0.886, -14.281], [-2.566, 3.547, -14.279], [-7.533, 2.243, -14.279], [-7.484, 4.957, -14.265], [-5.438, 0.84, -13.191], [-0.407, 2.216, -13.208], [-0.346, 5.014, -13.231], [-5.295, 3.532, -13.189], [-3.407, 5.016, -12.53], [-8.071, 0.829, -12.172], [-3.327, 2.122, -11.702], [-3.208, 0.261, -10.751], [-1.778, 2.85, -10.778], [-8.063, 2.494, -10.726], [-6.693, 5.616, -10.692], [-9.537, 5.605, -10.683], [-4.708, 2.805, -10.545], [-4.923, 4.8, -10.178], [-1.577, 4.784, -10.183], [-0.172, 1.886, -10.078], [-8.108, 4.348, -10.044], [-6.339, 1.85, -9.964], [-4.881, 4.704, -8.226], [-1.612, 4.688, -8.234], [-0.029, 1.88, -8.145], [-8.104, 4.61, -8.112], [-6.469, 1.87, -8.05], [-3.238, 1.879, -7.979], [-3.242, 0.036, -7.566], [-4.8, 2.835, -7.523], [-1.673, 2.828, -7.524], [-0.011, 5.602, -7.531], [-6.485, 5.581, -7.49], [-8.121, 2.752, -7.445], [-6.486, -0.01, -5.526], [-8.106, 2.789, -5.493], [-3.24, -0.02, -5.55], [-4.872, 2.821, -5.517], [-0.001, -0.004, -5.557], [-1.606, 2.82, -5.522], [-8.108, 4.67, -4.906], [-0.022, 1.858, -4.904], [-4.85, 4.678, -4.905], [-6.464, 1.866, -4.909], [-1.628, 4.679, -4.91], [-3.24, 1.866, -4.953], [-8.097, 4.675, -2.929], [0.0, 1.87, -2.929], [-4.858, 4.675, -2.929], [-6.478, 1.87, -2.929], [-1.619, 4.675, -2.929], [-3.239, 1.87, -2.929], [-6.478, 0.0, -2.296], [-8.097, 2.805, -2.296], [-3.239, 0.0, -2.296], [-4.858, 2.805, -2.296], [0.0, 0.0, -2.296], [-1.619, 2.805, -2.296], [-6.478, 0.0, -0.316], [-8.097, 2.805, -0.316], [-3.239, 0.0, -0.316], [-4.858, 2.805, -0.316], [0.0, 0.0, -0.316], [-1.619, 2.805, -0.316], [-8.097, 4.675, 0.316], [0.0, 1.87, 0.316], [-4.858, 4.675, 0.316], [-6.478, 1.87, 0.316], [-1.619, 4.675, 0.316], [-3.239, 1.87, 0.316], [-8.097, 4.675, 2.296], [0.0, 1.87, 2.296], [-4.858, 4.675, 2.296], [-6.478, 1.87, 2.296], [-1.619, 4.675, 2.296], [-3.239, 1.87, 2.296], [-6.478, 0.0, 2.929], [-8.097, 2.805, 2.929], [-3.239, 0.0, 2.929], [-4.858, 2.805, 2.929], [0.0, 0.0, 2.929], [-1.619, 2.805, 2.929], [-6.456, 0.015, 4.929], [-8.083, 2.809, 4.926], [-3.248, -0.03, 4.913], [-4.848, 2.824, 4.939], [0.003, -0.006, 4.946], [-1.603, 2.802, 4.908], [-8.059, 4.678, 5.532], [0.013, 1.878, 5.376], [-4.861, 4.688, 5.605], [-6.462, 1.878, 5.569], [-1.644, 4.66, 5.549], [-3.225, 1.844, 5.494], [-0.008, 0.028, 7.922], [-3.121, 1.818, 7.45], [-4.72, 2.793, 8.021], [-8.083, 4.715, 7.521], [-6.512, 0.08, 8.218], [-1.592, 4.633, 7.535], [-3.21, 5.618, 8.24], [-4.88, 4.713, 7.648], [-6.468, 1.95, 7.553], [-8.015, 2.929, 8.316], [-1.624, 2.808, 8.28], [0.096, 1.824, 8.625], [-4.608, 1.954, 9.853], [-7.4, 3.586, 10.2], [-7.2, 0.685, 10.079], [-2.162, 2.801, 10.153], [-2.823, 5.502, 10.148], [-9.626, 1.27, 10.56], [-6.154, 2.222, 10.819], [-3.068, 1.461, 11.425], [-7.348, 5.053, 11.676], [-2.356, 4.194, 11.578], [-5.088, 3.793, 12.599], [-0.257, 5.349, 12.533], [-5.243, 0.872, 12.784], [-0.419, 2.533, 12.696], [-2.988, 2.501, 13.894], [-2.938, 5.368, 13.836], [-7.863, 1.091, 13.804], [-7.855, 3.811, 13.845], [-5.762, 5.232, 15.126], [-5.703, 2.441, 15.052], [-0.795, 1.095, 15.031], [-0.82, 3.911, 15.023], [-8.394, 5.282, 16.229], [-8.411, 2.462, 16.246], [-3.557, 1.088, 16.245], [-3.581, 3.906, 16.216], [-1.329, 5.292, 17.373], [-1.329, 2.495, 17.36], [-6.197, 1.069, 17.409], [-6.202, 3.86, 17.418], [-4.04, 5.296, 18.596], [-4.046, 2.491, 18.584], [-8.906, 1.088, 18.588], [-8.914, 3.881, 18.591], [-6.761, 5.28, 19.772], [-6.768, 2.476, 19.781], [-1.892, 1.089, 19.75], [-1.893, 3.884, 19.749], [-9.383, 5.284, 20.92], [-9.388, 2.478, 20.934], [-4.56, 1.097, 20.961], [-4.539, 3.889, 20.919], [-2.384, 5.311, 22.087], [-2.398, 2.504, 22.114], [-7.24, 1.057, 22.145], [-7.232, 3.856, 22.124]]}}], "notes_on_the_results": {"notes": ["in cell 3 one or more of the contact's atoms have at least four O neighbours, as in their oxide, which the mixed layer's thickness can miss; the barrier is that of this reacted interface", "in cells 2 and 3 the two interfaces together hold much more O than the semiconductor's formula gives, as the search could add and remove atoms; a real contact with less O to draw on could have another barrier", "at electron barriers under 0.37 eV the Fermi level is inside r²SCAN's own conduction band, whose electrons may hold the barrier up", "in 1 of its 4 cells the two crystals have mixed, so the interface isn't abrupt: the barrier there is that of the mixed layer found, and not of the contact's own crystal and face, and the interface energy includes the heat of that reaction, as far as this thin cell and short search let it go", "the search could add or remove atoms at the chemical potentials given, as if from a reservoir, and the interface energy includes what that gained; had the two crystals been their only source, with pure elements left over, the same cells would give 2.07 J/m², or less if those elements reacted in turn"]}, "run_times": ["structure search with the learned potential PET-MAD, 8 runs (126 to 180 atoms): 462 to 987 s each on 16 vCPUs (AMD EPYC, Intel Xeon).", "r²SCAN relaxation in our DFT code, 4 runs (126 to 180 atoms): 250 to 1,024 s each on 16 vCPUs (AMD EPYC, Intel Xeon).", "r²SCAN single point in our DFT code (180 atoms): 799 s on 16 vCPUs (AMD EPYC).", "r²SCAN single point in our DFT code, 3 runs (126 to 180 atoms): 206 to 347 s each on 16 vCPUs (AMD EPYC, Intel Xeon)."]}